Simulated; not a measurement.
{"formula": "SrBeF4", "space_group": "P2_1/c", "property": "relaxed structure and formation energy", "method": {"name": "r²SCAN", "program": "dft", "known_error": "On oxides and halides in our tests, it missed measured formation enthalpies by 0.07 eV per atom and volumes by 1% on average. Its competing phases and elements may have used any of our builds. Put on one zero, their energies agreed within 0.13 meV per atom in nine of ten, but about one magnetic run in fifty ended in another state."}, "notes": ["A learned potential took the relaxation's first steps, and DFT finished it. No distortion of lower symmetry was looked for, except any that an order of spins or orbitals brings, so the crystal may be unstable against one.", "The hull is built from a list of measured and predicted phases of these elements, in the same method. Most of those were relaxed by a learned potential and then loosely by DFT, which in a few left the potential's cell as it was.", "A label such as F1 counts that element's sites, in the structure's order.", "The formation energy is relative to fcc Sr (ferromagnetic in r²SCAN, unlike the real metal; the moments lower that metal by about 8 meV per Sr atom), hcp Be and F₂ molecules.", "The relaxed crystal is itself among the listed phases, one from the Materials Project.", "The gap of a halide in r²SCAN is typically 25 to 35% too narrow, by our tests."], "values": {"formation_energy_eV_per_atom": -3.92, "energy_above_hull_meV_per_atom": 7, "cohesive_energy_eV_per_atom": 5.44, "band_gap_eV": 8.62, "gap_is_direct": true, "least_direct_gap_eV": 8.62, "density_g_per_cm3": 3.88, "volume_Å3_per_atom": 12.32, "magnetic_order": "none", "dimensions_of_bonding": 3, "is_polar": false, "nearest_neighbours_Å": {"Be–F": 1.53, "Sr–F": 2.45}, "neighbours": {"Sr": "9 F at 2.45 to 2.70 Å [1 more F at 3.16 Å]", "Be": "4 F at 1.53 to 1.56 Å [BeF₄ tetrahedron, angles 105 to 115°]", "F1": "1 Be at 1.56 Å and 3 Sr (1 at 2.60, 1 at 2.65 and 1 at 2.70 Å)", "F2": "1 Be at 1.54 Å and 2 Sr at 2.49 and 2.60 Å", "F3": "1 Be at 1.55 Å and 2 Sr at 2.51 and 2.59 Å", "F4": "1 Be at 1.53 Å and 2 Sr at 2.45 and 2.69 Å"}, "shortest_distances_of_other_pairs_Å": {"Sr–Be": 3.22, "Be–Be": 3.72}, "lowest_mixture_of_other_formulas": [{"formula": "BeF2", "space_group": "P3_121", "share_of_atoms": 0.5, "formation_energy_eV_per_atom": -3.503, "structure_is_from": "the Materials Project"}, {"formula": "SrF2", "space_group": "Fm-3m", "share_of_atoms": 0.5, "formation_energy_eV_per_atom": -4.24, "structure_is_from": "the Materials Project"}], "energy_above_that_mixture_meV_per_atom": -48}, "structure": {"cell": {"a": 5.315, "b": 8.209, "c": 8.572, "beta": 127.76}, "sites": [["Sr", "4e", 0.0357, 0.1907, 0.3334], ["Be", "4e", 0.4318, 0.5475, 0.6835], ["F", "4e", 0.2064, 0.0889, 0.6794], ["F", "4e", 0.2395, 0.6811, 0.528], ["F", "4e", 0.3036, 0.5464, 0.8047], ["F", "4e", 0.4105, 0.1221, 0.1009]], "relaxed_in": "r²SCAN", "before_relaxation": {"source": "a calculated one from the Materials Project", "space_group": "P2_1/c", "cell": {"a": 5.349, "b": 8.182, "c": 8.563, "beta": 127.64}, "sites": [["Sr", "4e", 0.0296, 0.1925, 0.33], ["Be", "4e", 0.4307, 0.5463, 0.6846], ["F", "4e", 0.2098, 0.0881, 0.6771], ["F", "4e", 0.24, 0.6825, 0.5306], ["F", "4e", 0.2976, 0.5418, 0.8029], ["F", "4e", 0.4109, 0.1224, 0.0976]]}}, "notes_on_the_results": {"notes": ["Through its 9 F, Sr shares edges with 5 Sr and 2 Be, and corners with 2 Sr and 5 Be. Through its 4 F, Be shares edges with 2 Sr, and corners with 5 Sr.", "The crystal lies 7 meV per atom above another structure of this formula, one built by analogy with a form of SrBeH₄, in space group P2_1/c too but with its atoms arranged differently. That structure has a formation energy of −3.927 eV per atom and 12.6 Å³ per atom, and is listed with 24 atoms in its primitive cell. On its own mesh of k-points, that structure's gap is 8.7 eV in r²SCAN.", "No moments survive from a start with parallel spins.", "The band gap is direct, at Γ."]}, "run_times": {"relaxation_and_ground_state": ["r²SCAN single point, 2 runs (24 atoms): 15 s (120 k-points) and 16 s (36 k-points, spin-polarised) on 4 vCPUs.", "r²SCAN relaxation (24 atoms, 36 k-points, 5 steps): 12 s on 4 vCPUs (Intel Xeon 6975P-C).", "r²SCAN single point with band energies, 2 runs (24 atoms, 36 k-points): 21 s (bands at 5 k-points) and 22 s (bands at 98 k-points) on 4 vCPUs.", "Together these used 5.7 vCPU-minutes."]}}